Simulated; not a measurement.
{"formula": "SrCuBi2", "space_group": "P4/nmm", "property": "plasma frequency and Fermi velocity", "method": {"name": "r²SCAN+rVV10", "program": "The DFT code and BoltzTraP2 26.3.1", "known_error": "In our tests on 28 metals, its plasma frequencies missed the measured ones by 13% in the median and were mostly too high, most of all in the magnets Fe and FeSn, at 1.7 and 2.6 times the measured."}, "notes": ["The sums over the Fermi surface are at 300 K, without spin–orbit coupling. The plasma frequency is Drude's, unscreened. All electrons are taken to have one mean free path λ, which isn't calculated. Correlations that make electrons heavier are left out."], "caution": "Some of these results are doubtful; see the notes after them.", "values": {"plasma_frequency_eV": 4.35, "rms_fermi_velocity_1e5_m_per_s": 6.39, "resistivity_times_mean_free_path_1e-16_ohm_m2": 18.7, "lowest_plasma_frequency_eV": 2.26, "highest_plasma_frequency_eV": 5.08, "resistivity_times_mean_free_path_along_best_axis_1e-16_ohm_m2": 14.2, "resistivity_times_mean_free_path_along_worst_axis_1e-16_ohm_m2": 53.0}, "structure": {"origin_choice": 2, "cell": {"a": 4.583, "c": 10.512}, "sites": [["Sr", "2c", 0.25, 0.25, 0.2386], ["Cu", "2a", 0.75, 0.25, 0], ["Bi", "2b", 0.75, 0.25, 0.5], ["Bi", "2c", 0.25, 0.25, 0.8624]], "relaxed_in": "r²SCAN+rVV10", "starting_structure": "a calculated one from the Alexandria database"}, "ground_state": {"method": "r²SCAN+rVV10", "program": "dft", "energy_above_hull_meV_per_atom": 86, "magnetic_order": "none"}, "notes_on_the_results": {"notes": ["The plasma frequency is 5.08 eV in the ab plane and 2.26 along c, with a root mean square of 4.35. On their own k-mesh, these sums have 0.49 states per eV and atom at the Fermi level.", "The resistivity times λ is 14.2 × 10⁻¹⁶ Ω m² in the ab plane and 53.0 along c, with a harmonic mean of 18.7.", "A check of the slopes at some points suggests that the interpolation makes the plasma frequency about 5% too low."]}, "run_times": {"this_property": ["r²SCAN+rVV10 single point with band energies (8 atoms, 196 k-points, bands at 42 k-points): 21 s on 4 vCPUs (AMD EPYC).", "r²SCAN+rVV10 single point with band energies, 20 runs (8 atoms, 196 k-points): from 10 s (bands at 105 k-points) to 42 s (bands at 1,554 k-points) on 16 vCPUs (AMD EPYC), summing to 7.7 min.", "BoltzTraP2, band interpolation and Boltzmann transport, 5 runs (8 atoms, 6 bands): from 4 s (42 irreducible k-points) to 18 s (1,507 irreducible k-points) on 4 vCPUs (AMD EPYC), summing to 40 s.", "BoltzTraP2, band interpolation and Boltzmann transport, 2 runs (8 atoms, 6 bands): 1.7 min (4,140 irreducible k-points) and 12 min (10,875 irreducible k-points) on 32 vCPUs (AMD EPYC).", "Together these used 9.5 vCPU-hours."]}}